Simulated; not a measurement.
{"formula": "C2H7MnO8P", "space_group": "P2_1/c", "property": "refractive index and optical absorption", "method": {"name": "r²SCAN+U+rVV10 by independent particles, moved to HSE06's gap, without excitons, local fields, phonons or spin–orbit coupling", "program": "dft", "known_error": "We have no test on magnets, and in our tests on 54 other crystals with direct gaps over 1.2 eV, it missed the refractive index measured below the gap by 3% on average."}, "notes": ["In a magnet one shift for all transitions is crude, and those within an ion's own shell, which colour many such crystals, are missing. Local fields would lower the index and the absorption most for light polarised perpendicular to its layers. In our tests on four layered semiconductors, that index less the one within the layers was 0.2 to 0.6 too high, so a large birefringence may be half the real one, and a small one many times too small or of the wrong sign.", "The onsets share the error of HSE06's gap. We have no test on such salts of divalent manganese, and in our tests on ten ionic halides without moments, to which it gave 4 to 6 eV, HSE06 was 1.1 to 2.6 eV narrower than the measured band gap.", "Coordinates of k are in the reciprocal axes of the conventional cell.", "The remaining notes are on the crystal's structure and ground state.", "In our tests on oxides, the gap in r²SCAN with a U missed measured ones by 0.5 eV on average, and was about as often too wide as too narrow.", "r²SCAN+U+rVV10 can choose the wrong magnetic order, or give one to a crystal that really has none."], "caution": "The crystal's structure or ground state is in some doubt; see the notes after the results.", "structure": {"cell": {"a": 5.742, "b": 15.526, "c": 7.801, "beta": 108.91}, "sites": [["Mn", "4e", 0.237, 0.1347, 0.4855], ["H", "4e", 0.0256, 0.7256, 0.7605], ["H", "4e", 0.0472, 0.5714, 0.8225], ["H", "4e", 0.2199, 0.6301, 0.9748], ["H", "4e", 0.2195, 0.6936, 0.5007], ["H", "4e", 0.2742, 0.0708, 0.9955], ["H", "4e", 0.4596, 0.5213, 0.1512], ["H", "4e", 0.445, 0.5531, 0.7108], ["C", "4e", 0.1394, 0.5731, 0.3596], ["C", "4e", 0.2086, 0.6677, 0.3677], ["P", "4e", 0.4876, 0.1792, 0.1641], ["O", "4e", 0.0201, 0.0446, 0.2811], ["O", "4e", 0.0342, 0.7138, 0.2242], ["O", "4e", 0.0567, 0.6282, 0.8808], ["O", "4e", 0.258, 0.5284, 0.4933], ["O", "4e", 0.2869, 0.1363, 0.0005], ["O", "4e", 0.4351, 0.2264, 0.666], ["O", "4e", 0.4576, 0.0415, 0.6626], ["O", "4e", 0.4889, 0.6327, 0.1585]], "relaxed_in": "r²SCAN+U+rVV10 (U = 1.7 eV on Mn)", "starting_structure": "a measured one from the Crystallography Open Database"}, "values": {"refractive_index_at_long_wavelengths": 1.63, "electronic_permittivity": 2.66, "refractive_index_at_589_nm": 1.65, "refractive_index_at_589_nm_by_polarisation": {"at 29° from a": 1.56, "along b": 1.67, "at 48° from c": 1.7}, "birefringence_at_long_wavelengths": 0.131, "birefringence_at_589_nm": 0.136, "abbe_number": 62, "onset_of_direct_absorption_at_1_per_μm_eV": 5.49, "onset_above_band_gap_eV": 0.04, "onset_of_direct_absorption_at_10_per_μm_eV": 6.78, "direct_absorption_at_589_nm_per_μm": 0, "efficiency_of_an_ideal_solar_cell_0.5_μm_thick_by_direct_absorption_percent": 0.0}, "ground_state": {"method": "r²SCAN+U+rVV10", "program": "dft", "energy_above_hull_meV_per_atom": 94, "magnetic_order": "antiferromagnetic", "kind_of_order_is_decided_in_this_method": false}, "notes_on_the_results": {"notes": ["Every transition is moved up by 1.20 eV, which makes the least direct gap 5.47 eV, as in HSE06. The band gap in HSE06 is 5.45 eV, and without phonons nothing is absorbed between the two.", "The transition across r²SCAN+U+rVV10's least direct gap, at the zone-boundary point k = (0.5, 0.5, −0.5), is weak: its Kane energy 2|p|²/m is 0.04 eV, as a mean over polarisations. That is summed over the 2 transitions within about 0.03 eV of the lowest. The first transition at that point whose mean Kane energy is 1 eV or more lies 2.26 eV higher.", "Some polarisation reaches 1 per μm at 5.48 eV, and at 5.93 eV all of them do, a spread of 0.45 eV. The first polarisation lies along b and the last perpendicular to the ab plane, 90° apart. In between, the strongest absorption falls back to 0.90 per μm, at 5.84 eV.", "Up to 12 eV, the mean ε₂, smoothed by 0.1 eV, has peaks of 0.81 at 6.9 eV and 1.7 at 8.0 eV.", "The remaining notes are on the crystal's structure and ground state.", "The magnetic order is undecided, since the lowest states are too close to rank with confidence."]}, "run_times": {"this_property": ["HSE06 single point with band energies (76 atoms, 10 k-points, bands at 6 k-points, spin-polarised): 65 s on 32 vCPUs (AMD EPYC).", "r²SCAN+U+rVV10 single point with independent-particle optics (76 atoms, 60 k-points, 30-point k-mesh for the optics, 355 bands, k·p interpolation between the k-points, spin-polarised): 3.0 min on 16 vCPUs (AMD EPYC).", "r²SCAN+U+rVV10 single point with independent-particle optics (76 atoms, 60 k-points, 1 k-point for the optics, 130 empty bands, spin-polarised): 3.1 min on 16 vCPUs (AMD EPYC).", "Together these used 2.2 vCPU-hours."]}}